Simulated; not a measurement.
{"formula": "Rb2YAcS4", "space_group": "P2/m", "property": "electric field gradients and quadrupole couplings", "method": {"name": "r²SCAN+rVV10", "program": "dft", "known_error": "In our tests on 74 crystals, 83 quadrupole couplings of various elements lay typically 10% from the measured ones, and within 25% four times in five, though small ones can be far off."}, "notes": ["The gradients are for atoms at rest. Vzz is the tensor's principal value of largest size. A coupling is the size of eQVzz/h, for the isotope's tabulated quadrupole moment Q (Stone, IAEA, INDC(NDS)-0833, 2021). A site's number counts its element's sites in the structure's order.", "We haven't compared a gradient at Ac with measurement, so the known error doesn't cover it.", "The values leave out spin–orbit coupling.", "The remaining notes are on the crystal's structure and ground state.", "The gap in r²SCAN+rVV10 is typically 20 to 30% too narrow, by our tests."], "values": {"sites": {"Rb1": {"Vzz_1e21_V_per_m2": -5.96, "asymmetry": 0.26, "Vzz_axis": "at 41° to its shortest bond (to S)", "isotope": "87Rb", "quadrupole_coupling_size_MHz": 19.2, "highest_NQR_line_MHz": 9.72}, "Rb2": {"Vzz_1e21_V_per_m2": -4.14, "asymmetry": 0.25, "Vzz_axis": "at 43° to its shortest bond (to S)", "isotope": "87Rb", "quadrupole_coupling_size_MHz": 13.4, "highest_NQR_line_MHz": 6.75}, "Y": {"Vzz_1e21_V_per_m2": 2.93, "asymmetry": 0.17}, "Ac": {"Vzz_1e21_V_per_m2": 18.1, "asymmetry": 0.67}, "S1": {"Vzz_1e21_V_per_m2": -2.43, "asymmetry": 0.56, "isotope": "33S", "quadrupole_coupling_size_MHz": 4.08, "highest_NQR_line_MHz": 2.14}, "S2": {"Vzz_1e21_V_per_m2": 2.21, "asymmetry": 0.62, "isotope": "33S", "quadrupole_coupling_size_MHz": 3.71, "highest_NQR_line_MHz": 1.97}}}, "structure": {"cell": {"a": 7.365, "b": 4.24, "c": 8.006, "beta": 107.71}, "sites": [["Rb", "1a", 0, 0, 0], ["Rb", "1e", 0.5, 0.5, 0], ["Y", "1f", 0, 0.5, 0.5], ["Ac", "1g", 0.5, 0, 0.5], ["S", "2m", 0.2157, 0, 0.6962], ["S", "2n", 0.2465, 0.5, 0.2966]], "relaxed_in": "r²SCAN+rVV10", "starting_structure": "a calculated one from the Alexandria database"}, "ground_state": {"method": "r²SCAN+rVV10", "program": "dft", "energy_above_hull_meV_per_atom": 26, "magnetic_order": "none"}, "run_times": {"this_property": ["r²SCAN+rVV10 single point with electric field gradients (8 atoms, 168 k-points): 25 s on 4 vCPUs (Intel Xeon)."]}}